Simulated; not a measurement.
{"formula": "Ba2F5", "space_group": "Ibam", "property": "Bader charges", "method": {"name": "r²SCAN, with Bader's analysis of the density", "program": "our DFT code", "known_error": "In our tests on over 100 crystals, our DFT code's and VASP's mean charges of an element differed by 0.01 e in the median, and by about 0.3 e at most, in perchlorates, where our DFT code's match a calculation with all the electrons."}, "notes": ["Sites are numbered by element in the order of the structure's list, and are given only where an element's atoms differ by 0.05 e or more.", "A Bader charge is not an oxidation state: in a salt it's usually smaller, and in an alloy it also counts how the atoms share the space.", "Our own script averages the atoms' charges, and gives any maximum of the density on a bond between two like atoms of a non-metal or metalloid to those atoms.", "Electrons between the atoms, as in an electride, count as an atom's unless the density has a maximum there.", "The remaining notes are on the crystal's structure and ground state.", "Without a U, r²SCAN can turn an insulating oxide or halide with moments into a metal.", "r²SCAN can give a metal moments that are too large, or that the real one lacks, and can choose the wrong order."], "caution": "The crystal's structure or ground state is in some doubt; see the notes after the results.", "values": {"mean_charges_e": {"Ba": 1.73, "F": -0.69}, "charges_of_unlike_sites_e": {"F1": -0.59, "F2": -0.6, "F3": -0.83}, "mean_basin_volumes_Å3": {"Ba": 22.6, "F": 14.7}}, "structure": {"cell": {"a": 6.994, "b": 13.759, "c": 4.93}, "sites": [["Ba", "8j", 0.231, 0.3824, 0], ["F", "4a", 0, 0, 0.25], ["F", "8g", 0, 0.2369, 0.25], ["F", "8j", 0.1428, 0.5748, 0]], "relaxed_in": "r²SCAN", "starting_structure": "a calculated one from the Alexandria database"}, "ground_state": {"method": "r²SCAN", "program": "our DFT code", "energy_above_hull_meV_per_atom": 19, "magnetic_order": "ferromagnetic", "kind_of_order_is_decided_in_this_method": false}, "notes_on_the_results": {"notes": ["The remaining notes are on the crystal's structure and ground state.", "The magnetic order is undecided, since the lowest states are too close to rank with confidence."]}, "run_times": {"this_property": ["Our DFT code, r²SCAN single point with Bader charges (14 atoms, 360 k-points, spin-polarised): 30 s on 16 vCPUs (AMD EPYC)."]}}